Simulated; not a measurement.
{"formula": "K6Si2O7", "space_group": "P2_1/c", "property": "point defect", "of": {"defect": "Tb on K's site", "site": ["K", "4e", 0.2931, 0.5262, 0.0454]}, "method": {"name": "r²SCAN supercell at one k-point, searched from several starting structures in PBEsol, corrected for its size, and set against HSE06's band edges, with the 4f electrons of Tb held in the core, as many as Tb³⁺ has", "program": "VASP 6.6.1, with our DFT code for the band edges and the permittivity, and pydefect 0.10.1 for the correction", "known_error": "This sort of defect wasn't checked systematically, but donors' levels deeper than 0.1 eV were 0.4 eV from measured ones on average, and anion vacancies' 0.6 eV; any level at which the 4f shell of Tb gains or loses an electron is missing, and so is any charge that needs one; formation energies were 0.5 eV off for Schottky and Frenkel pairs, nearly all in halides, and a like calculation of neutral oxygen vacancies was 0.8 eV off."}, "notes": ["The competing phases have Tb only as trivalent, so a real phase with another valence could raise the defect's least cost.", "The 4f electrons of Tb are held in the core, so any band edge, level or trapping that they would bring is left out.", "The remaining notes are on the crystal's structure and ground state.", "The gap in r²SCAN is typically 20 to 30% too narrow, by our tests."], "caution": "Some of these results are doubtful; see the notes after them.", "structure": {"cell": {"a": 6.436, "b": 8.87, "c": 10.855, "beta": 124.88}, "sites": [["K", "4e", 0.1028, 0.2179, 0.2224], ["K", "4e", 0.2931, 0.5262, 0.0454], ["K", "4e", 0.4708, 0.149, 0.0857], ["Si", "4e", 0.174, 0.636, 0.6263], ["O", "2a", 0, 0, 0], ["O", "4e", 0.0054, 0.2147, 0.4346], ["O", "4e", 0.2391, 0.5818, 0.7878], ["O", "4e", 0.4279, 0.6589, 0.6287]], "relaxed_in": "r²SCAN", "starting_structure": "a measured one from the Crystallography Open Database"}, "values": {"host_band_gap_eV": 5.25, "stable_charges": [2, 1], "further_charges_may_be_stable": true, "transition_levels": [{"charges": "+2/+1", "above_valence_band_eV": null, "below_conduction_band_eV": null}], "formation_energy_with_fermi_level_at_valence_band_top_eV": {"+2": -5.35, "+1": null}, "formation_energy_with_fermi_level_in_mid_gap_eV": -0.1, "growth_for_these_energies": {"favours_the_defect": "most", "chemical_potentials_from_elements_at_0_K_eV": {"Tb": -2.74, "K": 0.0}, "in_equilibrium_with": ["elemental K", "solid K₃TbSi₂O₇ from the Materials Project"]}, "unpaired_electrons_outside_4f_shells": {"+2": 0, "+1": 1}}, "ground_state": {"method": "r²SCAN", "program": "our DFT code", "energy_above_hull_meV_per_atom": 0, "magnetic_order": "none"}, "notes_on_the_results": {"notes": ["Charges from +2 to 0 were calculated, in a supercell of 60 atoms whose images lie 10.9 Å apart. There, at one mean-value k-point, away from Γ, VASP relaxed 14 defect structures with PBEsol, and then, with r²SCAN, the best at each charge that the defect held. A relaxation stops, often at its first step in the second functional, once it is predicted to gain under 4 meV more in the first or 8 meV in the second, and that gain is counted. One that runs out of steps may have up to 50 meV left. The size correction (after Kumagai and Oba) uses a static permittivity of 6.3 to 7.8 by axis. Of three sites it is on the one that is lowest at a charge of +2, by 0.01 and 0.89 eV in PBEsol. Its other charges were started only there, and on another site its levels may differ.", "Aligned by the mean electrostatic potential, HSE06's valence-band top lies 0.78 eV below r²SCAN's, and its conduction-band bottom 0.22 eV above r²SCAN's, whose gap is 4.24 eV with the supercell's settings. Unless it is said below, a deep level stays put while those edges move, so its depth changes by that edge's shift.", "It isn't known whether the defect can turn negative.", "At a charge of +2, it has 6 O at 2.32 to 2.49 Å, where K had 5 O at 2.63 to 2.91 Å, and one O atom has moved 0.8 Å towards the defect's site. At a charge of +1 the defect has the localised electron. 48% of its orbital is on one Tb, with 22% in all on two K nearby. The Tb's 6 bonds to O, of 2.32 to 2.49 Å, change by between −0.09 and +1.35 Å. The Tb moves 0.27 Å relative to those neighbours.", "The following capture's numbers are only for information, and aren't settled, since the energy of one of its two charges isn't. At a charge of +1 the defect can capture a hole from the valence-band top, which frees 3.99 eV. The atoms then move, by 8.4 amu^½ Å in mass-weighted distance, and give 1.43 eV to phonons, so the emission peaks at 2.57 eV. Of that relaxation, 0.62 eV is the correction for the cell's size, mostly for the ions' polarisation beyond it. The motion and its forces are only those within the cell. By the forces that set off that motion, the phonons' mean energy is 46 meV, and so the Huang–Rhys factor is 31. That makes the band 0.60 eV wide at half its height in the cold, and 0.72 eV at 300 K. The two states' parabolas cross 1.2 eV up, which is the classical barrier to capture without light. Any error in HSE06's gap passes into these energies.", "These further numbers aren't settled. A state at a charge of 0 isn't counted, since this method can't put a further, loosely held electron on the same footing as the trapped first one. If it is counted, then by r²SCAN's own states, at +2, +1 and 0, without the trapped one, (+1/0) lies 0.03 eV inside the conduction band. A carrier in a wide orbital is counted from its band edge there, and moves with it from r²SCAN to HSE06. The energy of so spread an electron depends on the cell. At its one k-point, the perfect crystal's lowest empty level lies 0.56 eV above the conduction-band bottom.", "At a charge of +1 the electron settles deeply on Tb, whose empty d levels r²SCAN may put far too low, so that charge's energy and levels aren't settled. Whether a charge more negative than +1 is stable isn't known, since that turns on an energy that this method can't give.", "These numbers aren't settled, and are only for information. With the Fermi level at the valence-band top, the formation energy came out at −1.36 eV at a charge of +1 and 3.75 eV or less at 0. A bound isn't a run's energy, but that of the next charge with a weakly bound carrier added. A localised carrier's energy is from an orbital of the distorted cell without it, and moves with its band edge from r²SCAN to HSE06. Counted from the valence-band top, the runs put the level (+2/+1) at 3.99 eV.", "O₂ is taken as no richer than at 1000 K and 1 bar, and all else is at 0 K. With the Fermi level less than 2.68 eV above the valence-band top its energy is below zero, so it would form until it had pushed the Fermi level back.", "Only the nearest neighbours are listed, so longer bonds may be left out. HSE06 often makes so wide a gap too narrow, by a few tenths of an eV or, in the widest, by over 2 eV, so levels may lie further from one edge or both than is given, and one just inside the true gap may be missed. The edges' error also passes into the formation energies of charged states, and of those with a shallow or localised carrier."]}, "run_times": {"this_property": ["Our DFT code, r²SCAN single point (30 atoms, 24 k-points): 13 s on 4 vCPUs (AMD EPYC).", "Our DFT code, HSE06 single point (30 atoms, 12 k-points): 91 s on 16 vCPUs (AMD EPYC).", "Our DFT code, r²SCAN single point with band energies (30 atoms, 40 k-points, bands at 4 k-points): 10 s on 16 vCPUs (AMD EPYC).", "Our DFT code, r²SCAN DFPT Γ-point phonons, permittivity and Born charges with their ground state (30 atoms, 24 k-points, further k-points of its own for the field's response): 84 s on 16 vCPUs (AMD EPYC).", "pydefect, finite-size charge corrections, 17 runs: 2 to 3 s each on 4 vCPUs (Intel Xeon), summing to 38 s.", "Its runs, timed or not, include those on the perfect crystal, and any on an element, but not those behind its hull of competing phases."]}}